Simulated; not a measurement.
{"formula": "Y3Co7Ni2", "space_group": "R-3m", "property": "magnetic moments under pressure", "method": {"name": "r²SCAN, from cells of slightly less and more volume with the shape and atoms relaxed, at 0 K", "program": "dft", "known_error": "In our tests of r²SCAN on three strongly magnetic metals, the net moment's fall with pressure was within 12% of the measured one in two of them, but three times too small in YFe₂, and in 29 crystals whose d ln m/d ln V was 1 or more, another meta-GGA found no magnetic order in half, and typically differed by a factor of two in the rest."}, "notes": ["The remaining notes are on the crystal's structure and ground state.", "r²SCAN puts the magnetic metals Cr, Fe and Co too low in energy beside many of their compounds, so one that has been made can seem unstable, most of all where that element is among its competing phases.", "r²SCAN can give a metal moments that are too large, or that the real one lacks, and can choose the wrong order."], "caution": "Some of these results are doubtful; see the notes after them.", "values": {"log_moment_slope_with_log_volume": 1.13, "hydrostatic_bulk_modulus_GPa": 126}, "structure": {"cell": {"a": 4.929, "c": 24.78}, "sites": [["Y", "3a", 0, 0, 0], ["Y", "6c", 0, 0, 0.14], ["Co", "3b", 0, 0, 0.5], ["Co", "18h", 0.1692, 0.8308, 0.2524], ["Ni", "6c", 0, 0, 0.3316]], "relaxed_in": "r²SCAN", "starting_structure": "a calculated one from the Open Quantum Materials Database"}, "ground_state": {"method": "r²SCAN", "program": "dft", "energy_above_hull_meV_per_atom": 53, "magnetic_order": "ferromagnetic", "kind_of_order_is_decided_in_this_method": false}, "notes_on_the_results": {"notes": ["With 2% less and more volume (steps of 0.02 in ln V), and the shape and atoms relaxed, in the same magnetic order, the pressure changes by +2.64 and −2.40 GPa, which is a bulk modulus of 126 GPa. Each 1% of volume changes a by 0.36% and c by 0.28%.", "The integral of the spin density's size, which is 1.33 μB per atom, changes by −2.30% when squeezed and by +2.21% when stretched, so d ln m/d ln V is 1.13. The net moment changes by −0.224 and +0.219 μB per formula unit.", "Its elastic constants didn't settle whether the structure is mechanically stable, and these results are for it with its symmetry kept.", "The remaining notes are on the crystal's structure and ground state.", "The magnetic order is undecided, since the lowest states are too close to rank with confidence."]}, "run_times": {"this_property": ["r²SCAN relaxation in a fixed cell, 7 runs (12 atoms, 500 k-points, spin-polarised): from 19 s (3 steps) to 65 s (4 steps) on 16 vCPUs, summing to 3.5 min."]}}